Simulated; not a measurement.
{"formula": "Tl4AlF7", "space_group": "C2/m", "property": "relaxed structure and formation energy", "method": {"name": "r²SCAN+rVV10", "program": "our DFT code", "known_error": "On layered crystals in our tests, it missed measured formation enthalpies by 0.08 eV per atom and volumes by 1.9% on average; but in 131 F-rich crystals, r²SCAN+rVV10, mostly without a U, made every volume smaller than the measured one, by 6% on average. Its competing phases and elements may have used any of our builds. Put on one zero, their energies agreed within 0.13 meV per atom in nine of ten, but about one magnetic run in fifty ended in another state."}, "notes": ["The values with spin–orbit coupling rest on a further run, with no atom moved. All the others leave it out. In our tests on six compounds, our DFT code and VASP differed by 0.01 eV per atom on average in the coupling's effect on the formation energy.", "The hull is built from a list of measured and predicted phases of these elements, in the same method. Most of those were relaxed by a learned potential and then loosely by DFT, which in a few left the potential's cell as it was.", "Without spin–orbit coupling, which lowers free atoms of Tl, Pb, Bi and Po, the cohesive energy is too high.", "A label such as Tl1 counts that element's sites, in the structure's order.", "The formation energy is relative to hcp Tl, fcc Al and F₂ molecules.", "Our list of phases has no other structure of this formula, so none was compared.", "Without spin–orbit coupling, the gap in r²SCAN+rVV10 of a halide of Tl or Pb is typically about 10% too narrow.", "With spin–orbit coupling a gap in r²SCAN+rVV10 is usually too narrow, so it needn't be nearer the real one than the gap without."], "caution": "Some of these results are doubtful; see the notes after them.", "values": {"formation_energy_eV_per_atom": -2.573, "energy_above_hull_meV_per_atom": 35, "cohesive_energy_eV_per_atom": 4.19, "band_gap_eV": 3.63, "gap_is_direct": false, "least_direct_gap_eV": 3.8, "density_g_per_cm3": 7.46, "volume_Å3_per_atom": 18.12, "magnetic_order": "none", "formation_energy_with_spin_orbit_eV_per_atom": -2.512, "band_gap_with_spin_orbit_eV": 3.43, "least_direct_gap_with_spin_orbit_eV": 3.67, "dimensions_of_bonding": 3, "is_polar": false, "nearest_neighbours_Å": {"Al–F": 1.78, "Tl–F": 2.43}, "neighbours": {"Tl1": "5 F (1 at 2.43, 2 at 2.53 and 2 at 2.82 Å)", "Tl2": "6 F at 2.59 to 2.84 Å [1 more F at 2.98 Å]", "Al": "6 F (2 at 1.78, 2 at 1.79 and 2 at 1.87 Å) [AlF₆ octahedron]", "F1": "2 Al at 1.87 Å (180° apart)", "F2": "1 Al at 1.79 Å and 4 Tl (2 at 2.82 and 2 at 2.84 Å)", "F3": "1 Al at 1.78 Å and 3 Tl (2 at 2.78 and 1 at 2.79 Å)", "F4": "4 Tl (1 at 2.43, 2 at 2.53 and 1 at 2.59 Å)"}, "shortest_distances_of_other_pairs_Å": {"Tl–Al": 3.52, "Tl–Tl": 3.73, "Al–Al": 3.73}, "lowest_mixture_of_other_formulas": [{"formula": "Tl3AlF6", "space_group": "Pnma", "share_of_atoms": 0.833, "formation_energy_eV_per_atom": -2.751, "structure_is_by_analogy": true}, {"formula": "TlF", "space_group": "Pbcm", "share_of_atoms": 0.167, "formation_energy_eV_per_atom": -1.889, "structure_is_from": "the Materials Project"}], "energy_above_that_mixture_meV_per_atom": 35}, "structure": {"cell": {"a": 12.967, "b": 3.733, "c": 11.175, "beta": 126.47}, "sites": [["Tl", "4i", 0.2182, 0, 0.6332], ["Tl", "4i", 0.4158, 0, 0.1968], ["Al", "2a", 0, 0, 0], ["F", "2b", 0, 0.5, 0], ["F", "4i", 0.0813, 0, 0.1974], ["F", "4i", 0.148, 0, 1.022], ["F", "4i", 0.3565, 0, 0.5541]], "relaxed_in": "r²SCAN+rVV10", "before_relaxation": {"source": "a calculated one from the Alexandria database", "space_group": "C2/m", "cell": {"a": 14.551, "b": 3.942, "c": 9.587, "beta": 118.97}, "sites": [["Tl", "4i", 0.261, 0, 0.6865], ["Tl", "4i", 0.4542, 0, 0.2662], ["Al", "2a", 0, 0, 0], ["F", "2b", 0, 0.5, 0], ["F", "4i", 0.0701, 0, 0.2158], ["F", "4i", 0.1202, 0, 0.9921], ["F", "4i", 0.3545, 0, 0.5077]]}}, "repeats": [{"of": "relaxation and ground state", "report": ["VASP relaxed Tl₄AlF₇ again in r²SCAN+rVV10, from our DFT code's structure but with its own starting spins, with VASP's own PAW files and energies of the elements. Our DFT code's values are in brackets.", "It has space group C2/m, with a = 12.996 Å (12.967 Å), b = 3.732 Å (3.733 Å), c = 11.192 Å (11.175 Å), β = 126.55° (126.47°), and no atom shifted by more than 0.007 Å within the cell.", "Formation energy: −2.585 eV per atom (−2.573).", "Volume: 18.17 Å³ per atom (18.12).", "Gap: 3.63 eV (3.63)."], "run_times": {"this_calculation": ["The learned potential PET-OMat, finite-difference Hessian to precondition DFT's relaxation, 2 runs (12 atoms): 7 s each on 4 vCPUs (AMD EPYC)."]}}], "notes_on_the_results": {"notes": ["DFT reaches this structure both by itself and after a learned potential has taken the relaxation's first steps. No distortion of lower symmetry was looked for, except any that an order of spins or orbitals brings, so the crystal may be unstable against one.", "The crystal's relaxation moved far from the starting structure.", "Through its 5 F, Tl1 shares a face with 1 Tl, edges with 4 Tl, and corners with 4 Tl (Tl–F–Tl 121 to 146°) and 2 Al. Through its 6 F, Tl2 shares a face with 1 Tl, edges with 4 Tl and 2 Al, and corners with 4 Tl (Tl–F–Tl 121 to 146°) and 1 Al. Through its 6 F, Al shares edges with 4 Tl, and corners with 6 Tl and 2 Al (Al–F–Al 180°).", "The crystal's strongest bonds, judged by their lengths, formed layers before its relaxation, and now form a three-dimensional network. A bond that joins them, Tl–F, has shortened from 4.26 to 2.79 Å.", "No moments survive from a start with parallel spins.", "The band gap is indirect, from a point near k = (0.92, 0.31, −0.92) to a point near k = (0.95, 0.47, −0.51). The least direct gap lies at a point near k = (0.6, 0, −0.47). Here k is in the reciprocal axes of the conventional cell."]}, "run_times": {"relaxation_and_ground_state": ["The learned potential PET-MAD, first guess at the structure, which DFT may not use (12 atoms): 10 s on 4 vCPUs (AMD EPYC).", "Our DFT code, r²SCAN+rVV10 single point, 3 runs (12 atoms): from 8 s (36 k-points) to 33 s (48 k-points, spin-polarised) on 4 vCPUs (Intel Xeon), summing to 58 s.", "Our DFT code, r²SCAN+rVV10 relaxation, 4 runs (12 atoms): from 8 s (30 k-points, 9 steps) to 14 s (180 k-points, 2 steps) on 16 vCPUs, summing to 46 s.", "Our DFT code, r²SCAN+rVV10 single point with band energies, 2 runs (12 atoms, 48 k-points): 9 s (bands at 91 k-points) and 11 s (bands at 71 k-points) on 16 vCPUs (Intel Xeon).", "Our DFT code, r²SCAN+rVV10 single point with band energies (12 atoms, 48 k-points, bands at 15 k-points): 14 s on 4 vCPUs (Intel Xeon).", "Our DFT code, r²SCAN+rVV10+SOC single point with band energies, 2 runs (12 atoms, 36 k-points): 9 s (with a search for the band edges over many further k-points) and 13 s (bands at 15 k-points) on 16 vCPUs (Intel Xeon).", "Together these used 29 vCPU-minutes."]}}